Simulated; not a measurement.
{"formula": "LaNiO3", "space_group": "R-3c", "property": "surface energy and work function", "of": {"face": "(0 0 0 1)", "terminations": ["Ni, with LaO3 at 1.09 Å beneath it as cut", "LaO3, with Ni at 1.09 Å beneath it as cut"]}, "method": {"name": "r²SCAN on a slab", "program": "dft", "known_error": "In our r²SCAN tests on four faces of Fe and Ni, work functions were 0.25 to 1.0 eV too low, and Fe's mean surface energy matched measurement; other magnets' are untested."}, "notes": ["The slab was started in the crystal's magnetic order, and no other was tried at the face.", "The surface stress is rough: in our test on one face of a metal, it went from 0.8 to 1.9 N/m with the mesh and the thickness.", "The moments are sizes, for each element's outermost atoms, however deep those lie. Each is within a sphere whose radius is about 0.4 of its atom's shortest bond, so a change in that bond at the face changes the value by that alone.", "The cut breaks 23.2 La–O (2.71 Å) and 11.6 Ni–O (1.94 Å) bonds per nm², for the two new faces together.", "The slab's two sides differ, so its energy and stress are their means, and any pair of numbers is in the order of the terminations.", "In r²SCAN+U (U = 2.4 eV on Ni) the crystal is a metal. Here it's relaxed and cut without the U, since our slabs can't be started from the orbitals that it fills with one. The slab's d or f electrons may still have settled in other orbitals than the crystal's, which isn't checked directly.", "The slab's atoms weren't shaken in DFT, so any distortion that orders the orbitals at the face may have been missed. In our tests with a U on six faces whose ions have a choice of orbitals, shaking lowered two surface energies, by 12 and 23%.", "The slab is bare and stoichiometric. A learned potential (PET-OMat) chose its cut and starting positions, from which r²SCAN relaxed it, with its middle held. A reconstruction may have been missed, and no other thickness was tried.", "The remaining notes are on the crystal's structure and ground state.", "Without a U, r²SCAN can turn an insulating oxide or halide with moments into a metal.", "r²SCAN can give a metal moments that are too large, or that the real one lacks, and can choose the wrong order."], "caution": "The crystal's structure or ground state is in some doubt; see the notes after the results.", "values": {"mean_surface_energy_J_per_m2": 1.7, "work_function_eV": [3.98, 4.94], "mean_tensile_surface_stress_averaged_over_directions_N_per_m": -0.1, "outer_atoms_move_out_from_slab_middle_A": [{"Ni": -0.28}, {"La": -0.13, "O": -0.13}], "moment_within_spheres_of_topmost_atoms_μB": [{"Ni": 1.3}, {"Ni": 0.04}], "their_moment_within_spheres_in_the_crystal_μB": [{"Ni": 0.98}, {"Ni": 0.98}]}, "structure": {"cell": {"a": 5.461, "c": 13.084}, "sites": [["La", "6a", 0, 0, 0.25], ["Ni", "6b", 0, 0, 0], ["O", "18e", 0.4471, 0, 0.25]], "relaxed_in": "r²SCAN", "starting_structure": "a measured one from the Crystallography Open Database", "slab": {"atoms": 30, "thickness_A": 13.1, "surface_cell": {"a": 5.46, "b": 5.46, "gamma": 120.0}}}, "ground_state": {"method": "r²SCAN", "program": "dft", "energy_above_hull_meV_per_atom": 0, "magnetic_order": "ferromagnetic"}, "notes_on_the_results": {"notes": ["Another cut of this face gives 1.54 J/m².", "The remaining notes are on the crystal's structure and ground state.", "The Ni ions lie on a symmetry axis and, by a rough count from the net moment, may have their d level partly filled, and no run started from a Jahn–Teller distortion that alternates from ion to ion. So r²SCAN could have missed a gap that needs such a distortion, or an order of the orbitals or charges."]}, "run_times": {"this_property": ["The learned potential PET-OMat, first guess at the structure, which DFT may not use (10 atoms): 8 s on 4 vCPUs (Intel Xeon).", "The learned potential PET-OMat, screening and relaxations of candidate slabs, 3 runs (at most 96 atoms): from 41 s (1 face) to 2.0 min (13 faces) on 16 vCPUs, summing to 4.0 min.", "r²SCAN relaxation in a fixed cell, 5 runs (spin-polarised, cell with vacuum): from 5.8 min (40 atoms, 35 k-points, 6 steps) to 3.0 h (60 atoms, 28 k-points, 27 steps) on 16 vCPUs, summing to 5.1 h.", "r²SCAN single point, 10 runs (spin-polarised): from 76 s (10 atoms, 1,500 k-points) to 41 min (60 atoms, 60 k-points, cell with vacuum) on 16 vCPUs, summing to 2.0 h.", "r²SCAN single point with band energies (60 atoms, 60 k-points, bands at 22 k-points, spin-polarised, cell with vacuum): 20 min on 16 vCPUs (AMD EPYC).", "Together these used 120 vCPU-hours.", "These runs were for 5 cuts of its faces together."]}}